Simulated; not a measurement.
{"property": "formation energy and charge levels of a defect in a 2D semiconductor or insulator", "host": "monolayer MoS₂ (2H)", "formula": "MoS2", "defect": "Cu on a site of Mo beside O on a site of S", "symbol": "Cu_Mo–O_S", "series": ["Atoms on a site of Mo, beside O on a site of S, in monolayer MoS₂, with what is put in changing", "Monolayers with Cu on the site of a cation beside O on the site of an anion, with the host changing"], "method": "Plane-wave PAW DFT in our DFT code, on a free-standing monolayer that repeats only in its plane, with no symmetry and no vibrations. r²SCAN+rVV10 made 125 rough relaxations in a cell of 48 sites at one k-point, from different sites, remade bonds, random moves and net spins, and from the lowest neutral shapes among 120 relaxations in a learned potential. The search had no starts from the learned potential PET-MAD. In 3,051 other cases its starts gave a neutral form over 0.1 eV (4% of a typical gap) below the other first starts' in 1.0%, and such a form of another defect in 2.4%. That test covered only neutral states. r²SCAN+rVV10 relaxed the lowest few at each charge in the main cell of 108 sites at Γ, and HSE06, which has no dispersion here, relaxed the lowest few of those, and each charge's shape at the next. r²SCAN+rVV10 also tried HSE06's lowest. rev-vdW-DF2 relaxed only r²SCAN+rVV10's lowest, or failing that HSE06's. Each of these three functionals has its own lattice, which is held. Forces were brought under 0.025 eV/Å. The charges from −2 to +2 were tried. The screened hybrid is a single point on HSE06's structure. It is r²SCAN with a share of exact exchange that follows the sheet's calculated screening, from 6% at short range to 100% at long range. Spin–orbit coupling is only in the values that name it, which are single points with any moment along the normal. Each listed charge's lowest state in the main cell was tested by our DFT code's search for lower electronic states. A charged cell is corrected to a lone defect by our own form of the dielectric-slab correction (after Komsa and others, Phys. Rev. X 4, 031044), with r²SCAN+rVV10's static polarisabilities and the far atoms' potentials. The large cell has 243 sites.", "lab_check_and_known_error": "This kind missed its lab check for levels, sites and ionisation energies, and passed it for the type of doping. The levels were measured by tunnelling in Mo and W dichalcogenides on substrates, while these sheets are free, and are themselves uncertain by 0.1 to 0.35 eV. With spin–orbit shifts added, HSE06's one-electron levels missed 21 measured depths by 0.30 eV on average (14% of the gap, against a mark of 10%), mostly by being shallower, and ordered 87% of clearly different pairs rightly. Its charge transition levels missed 12 by 0.29 eV (15%), the screened hybrid's by 0.27 (14%), and both ordered only 55% rightly. HSE06 had the measured type of doping in 24 of 26 cases, and the site, shape or spin in 10 of 14, some of them measured on thicker crystals, and two hosts' ionisation energies missed by 3% on average. Before doubtful measurements were set aside those were 25 of 29, 10 of 15 and, for three hosts, 6%. No formation energy was checked against a measurement. In r²SCAN+rVV10, and mostly in Mo and W dichalcogenides, a cell about twice as large moved formation energies and levels by 0.02 eV on average (under 1% of the mean energy or gap), though a shallow carrier's can move by 0.2. In that functional VASP repeated 49 formation energies to 0.02 eV on average (0.7% of their mean size), and 99 levels to under 0.01 eV (0.3% of the gap). In 59 cases from across this kind, a search with three times the starts found an HSE06 state that was over 0.1 eV lower (4% of a typical gap) at 10 of 195 charges, by up to 0.85 eV, though at none in a Mo or W dichalcogenide.", "definitions": "A defect counts as named while its guests stay near their sites and no other atom leaves its own by most of a bond. Other defects of the same atoms, such as swaps, weren't searched in full. Charge transition levels are thermodynamic, between the lowest shapes and spins found at each charge, and include the weakly screened energy of charging a sheet in vacuum. Of the band gaps, only the screened hybrid's and G₀W₀'s have that energy too, so a level just beyond another method's edge (a negative depth) can be inside a free sheet's gap. The screened hybrid's depths can be a few tenths of an eV too large, as its gap is mostly wider than G₀W₀'s and lacks spin–orbit coupling. A substrate or a dielectric would narrow the gap, and make donors and acceptors shallower. A carrier spreads over the cell if its mean weight on the outer half of the atoms is over 60% of that on all. A charge that is only such a carrier isn't counted, and a method that doesn't hold a charge has no value for its levels. A defect that is positive at mid-gap acts as a donor, and one that is negative as an acceptor, while a neutral one may still be a deep trap. There two charges are given where a level lies within 0.1 eV, and a neutral defect's spread carrier counts as given up. The screening length is 2π times the in-plane polarisability. One-electron levels are Kohn–Sham eigenvalues above that method's valence band, aligned by the far atoms with no charge correction. They're among the ten bands on either side of the last filled one, less those that spread over the cell. Without spin or spin–orbit coupling each holds two electrons. HSE06's solid reservoirs have r²SCAN+rVV10's cells, which are scaled to its own minimum unless they hold layers, chains or molecules. In a limit that is rich in one of the host's elements, the monolayer sets the other's, and no further compound is considered. A method in which the monolayer is unstable against its elements has no such limits. Heights count from the bent sheet, and nearest atoms are in Å from the defect's middle, with z along the normal. Moments are Hirshfeld's. A small v is a vacancy.", "notes": ["Cu_Mo–O_S(-1) has another spin within 0.05 eV in HSE06, so its spin is undecided.", "Cu_Mo–O_S(-2) has another spin within 0.05 eV in HSE06, so its spin is undecided.", "Cu_Mo–O_S(-2) has opposed moments in HSE06, which favours them, so it may be a broken-symmetry stand-in for the true spin state. Its largest moment is 0.4 μB there, and 0.4 in r²SCAN+rVV10.", "In HSE06 the level to the charge +2 lies well inside the valence band, and isn't listed.", "In the screened hybrid the charge -2 is stable over less than 0.15 eV, which is within the method's error."], "host_values": {"lattice_constants_Å": {"HSE06": [3.15], "r²SCAN+rVV10": [3.172], "rev-vdW-DF2": [3.17]}, "bonds_in_HSE06_Å": {"Mo–S": [2.39]}, "band_gap_eV": {"HSE06": 2.22, "screened hybrid": 2.75, "r²SCAN+rVV10": 1.77, "rev-vdW-DF2": 1.73, "r²SCAN+rVV10 with spin–orbit coupling": 1.73, "G₀W₀ from r²SCAN, on HSE06's structure": 2.49}, "valence_band_from_the_vacuum_eV": {"HSE06": -6.38, "screened hybrid": -6.66, "r²SCAN+rVV10": -6.16, "rev-vdW-DF2": -6.16, "r²SCAN+rVV10 with spin–orbit coupling": -6.12}, "static_screening_length_in_r²SCAN+rVV10_Å": 42.2, "formation_energy_eV_per_formula_unit": {"HSE06": -2.92, "r²SCAN+rVV10": -2.78, "rev-vdW-DF2": -2.68}}, "formation_energy_when_neutral_eV": {"from fcc Cu, O₂ gas, bcc Mo and α-S": {"HSE06": 5.11, "r²SCAN+rVV10": 4.35, "rev-vdW-DF2": 4.31, "r²SCAN+rVV10 in the large cell": 4.35}, "on the two limits": "They are lower bounds, since a guest's own compounds with the host's elements may form first, which can raise them by several eV.", "Mo-rich, with Cu from fcc Cu and O from O₂ gas": {"HSE06": 3.65, "r²SCAN+rVV10": 2.97, "rev-vdW-DF2": 2.97}, "S-rich, with Cu from fcc Cu and O from O₂ gas": {"HSE06": 2.19, "r²SCAN+rVV10": 1.58, "rev-vdW-DF2": 1.63}}, "energy_to_part_it_into_its_two_neutral_defects_eV": {"HSE06": 0.34, "r²SCAN+rVV10": 0.32, "rev-vdW-DF2": 0.44}, "charge_with_the_Fermi_level_at_mid_gap": {"HSE06": "0", "screened hybrid": "0", "r²SCAN+rVV10": "0", "rev-vdW-DF2": "0"}, "charges_stable_within_the_gap": {"HSE06": [1, 0, -1], "screened hybrid": [1, 0, -1, -2]}, "charge_transition_levels": [{"transition": "(+1/0)", "from_the_vacuum_eV": {"HSE06": -6.06, "screened hybrid": -6.05, "r²SCAN+rVV10": -6.01, "rev-vdW-DF2": -5.98, "r²SCAN+rVV10 with spin–orbit coupling": -6.01, "r²SCAN+rVV10 in the large cell": -6.04}, "above_the_valence_band_eV": {"HSE06": 0.32, "screened hybrid": 0.61, "r²SCAN+rVV10": 0.15, "rev-vdW-DF2": 0.18, "r²SCAN+rVV10 with spin–orbit coupling": 0.12, "r²SCAN+rVV10 in the large cell": 0.12}, "below_the_conduction_band_eV": {"HSE06": 1.91, "screened hybrid": 2.15, "r²SCAN+rVV10": 1.62, "rev-vdW-DF2": 1.55, "r²SCAN+rVV10 with spin–orbit coupling": 1.61, "r²SCAN+rVV10 in the large cell": 1.65}}, {"transition": "(0/-1)", "from_the_vacuum_eV": {"HSE06": -5.05, "screened hybrid": -5.05, "r²SCAN+rVV10": -5.03, "rev-vdW-DF2": -4.96, "r²SCAN+rVV10 with spin–orbit coupling": -5.03, "r²SCAN+rVV10 in the large cell": -5.02}, "above_the_valence_band_eV": {"HSE06": 1.33, "screened hybrid": 1.61, "r²SCAN+rVV10": 1.13, "rev-vdW-DF2": 1.2, "r²SCAN+rVV10 with spin–orbit coupling": 1.1, "r²SCAN+rVV10 in the large cell": 1.14}, "below_the_conduction_band_eV": {"HSE06": 0.89, "screened hybrid": 1.14, "r²SCAN+rVV10": 0.64, "rev-vdW-DF2": 0.52, "r²SCAN+rVV10 with spin–orbit coupling": 0.63, "r²SCAN+rVV10 in the large cell": 0.63}}, {"transition": "(-1/-2)", "from_the_vacuum_eV": {"HSE06": -4.0, "screened hybrid": -3.95, "r²SCAN+rVV10": -4.01, "rev-vdW-DF2": -4.16, "r²SCAN+rVV10 with spin–orbit coupling": -4.01, "r²SCAN+rVV10 in the large cell": -4.05}, "above_the_valence_band_eV": {"HSE06": 2.37, "screened hybrid": 2.71, "r²SCAN+rVV10": 2.15, "rev-vdW-DF2": 2.0, "r²SCAN+rVV10 with spin–orbit coupling": 2.12, "r²SCAN+rVV10 in the large cell": 2.11}, "below_the_conduction_band_eV": {"HSE06": -0.15, "screened hybrid": 0.05, "r²SCAN+rVV10": -0.39, "rev-vdW-DF2": -0.27, "r²SCAN+rVV10 with spin–orbit coupling": -0.39, "r²SCAN+rVV10 in the large cell": -0.34}}], "agreement_of_the_methods": "HSE06, r²SCAN+rVV10 and rev-vdW-DF2 agree on the sign of the formation energy from the elements, and span 0.80 eV, or 16% of the largest. HSE06, screened hybrid, r²SCAN+rVV10 and rev-vdW-DF2 agree on its charge at mid-gap. From the vacuum, the 4 functionals' (+1/0) levels span 0.08 eV, or 4% of HSE06's gap. From the vacuum, the 4 functionals' (0/-1) levels span 0.09 eV, or 4% of HSE06's gap. From the vacuum, the 4 functionals' (-1/-2) levels span 0.21 eV, or 9% of HSE06's gap.", "states": [{"charge": 1, "method": "HSE06", "net_spin_μB": 2, "structure": "One Cu lies 0.22 Å along the normal and 0.20 Å sideways from a site of Mo, with 5 S at 2.32 (×2), 2.38 (×2) and 2.56 Å and 6 Mo at 3.03 (×2), 3.17 (×2) and 3.36 (×2) Å. One O lies 0.44 Å inwards and 0.35 Å sideways from a site of S, with 2 Mo at 1.94 Å. The two sites are 2.39 Å apart. The Cu and the O are 2.74 Å apart.", "largest_moments_μB": ["Cu 0.42", "Mo 0.30", "Mo 0.30", "S 0.22", "S 0.22", "S 0.15", "S 0.15"], "Bader_charges_e": ["Cu +0.64", "O -1.02"], "one_electron_levels_in_the_gap_eV": {"HSE06": ["0.20: up, filled, 59% on Mo, 36% on S, 5% on Cu", "0.93: up, empty, 60% on Mo, 34% on S", "1.23: up, empty, 63% on Mo, 29% on S", "1.04 (×2): down, empty, 56% on Mo, 36% on S, 6% on Cu", "1.50 (×2): down, empty, 47% on S, 34% on Mo, 18% on Cu"], "r²SCAN+rVV10 with spin–orbit coupling": ["0.20: filled", "0.49: empty", "0.60: empty", "0.66 (×2): empty", "0.76: empty", "0.94: empty", "1.58: empty"]}, "charge_correction_eV": 0.72, "nearest_atoms": ["Cu 0.00 -1.19 -0.28", "O 0.00 1.19 1.07", "Mo 1.47 1.83 -0.02", "Mo -1.47 1.83 -0.03", "S 1.53 -1.86 1.41", "S -1.53 -1.86 1.41", "S 1.68 -1.97 -1.68", "S -1.68 -1.97 -1.68", "S 0.00 0.96 -1.67", "S -1.56 3.61 1.54", "S 1.56 3.61 1.54", "Mo -1.59 -3.76 -0.08", "Mo 1.59 -3.76 -0.08", "S 3.04 0.83 1.52", "S -3.04 0.83 1.52", "Mo -3.15 -1.02 -0.04", "Mo 3.15 -1.02 -0.04", "Mo 0.00 4.52 -0.02"], "next_states_found": [{"higher_by_eV": {"HSE06": 0.07}, "net_spin_μB": 0, "structure": "One Cu lies 0.17 Å along the normal and 0.23 Å sideways from a site of Mo, with 5 S at 2.31 (×2), 2.37 (×2) and 2.67 Å and 6 Mo at 3.01 (×2), 3.17 (×2) and 3.38 (×2) Å. One O lies 0.46 Å inwards and 0.34 Å sideways from a site of S, with 2 Mo at 1.94 Å. The two sites are 2.39 Å apart. The Cu and the O are 2.70 Å apart. Its moments are opposed (a broken-symmetry state), so this isn't a true gap between multiplets."}, {"higher_by_eV": {"HSE06": 0.08}, "net_spin_μB": 0, "structure": "One Cu lies 0.61 Å along the normal and 0.26 Å sideways from a site of Mo, with 4 S at 2.27 (×3) and 2.44 Å and 4 Mo at 2.99 (×2), 3.22 and 3.26 Å. From it, that site's other neighbours are 1 S at 3.08 Å. One O lies 0.45 Å inwards and 0.31 Å sideways from a site of S, with 2 Mo at 1.90 and 1.98 Å. The two sites are 2.39 Å apart. The sheet bends by 0.1 Å across the cell. The Cu and the O are 2.86 Å apart."}]}, {"charge": 0, "method": "HSE06", "net_spin_μB": 3, "structure": "One Cu lies 0.18 Å along the normal and 0.30 Å sideways from a site of Mo, with 5 S at 2.30 (×2), 2.36 (×2) and 2.61 Å and 5 Mo at 2.95, 2.97, 3.14, 3.24 and 3.39 Å. One O lies 0.46 Å inwards and 0.30 Å sideways from a site of S, with 2 Mo at 1.91 and 1.98 Å. The two sites are 2.39 Å apart. The Cu and the O are 2.75 Å apart.", "largest_moments_μB": ["Cu 0.48", "Mo 0.42", "Mo 0.33", "Mo 0.28", "Mo 0.26", "S 0.25", "S 0.24"], "Bader_charges_e": ["Cu +0.66", "O -1.02"], "one_electron_levels_in_the_gap_eV": {"HSE06": ["0.02: up, filled, 77% on S, 15% on Cu, 8% on Mo", "0.34: up, filled, 58% on Mo, 37% on S", "0.42: up, filled, 58% on Mo, 36% on S, 5% on Cu", "1.27: up, empty, 62% on Mo, 29% on S, 5% on O", "1.31: down, empty, 53% on Mo, 39% on S, 7% on Cu", "1.39: down, empty, 59% on Mo, 34% on S, 5% on Cu", "1.77: down, empty, 62% on Mo, 30% on S, 6% on Cu", "1.84: down, empty, 61% on S, 30% on Cu, 9% on Mo"], "r²SCAN+rVV10 with spin–orbit coupling": ["0.18: filled", "0.37: filled", "0.45: filled", "0.75: empty", "0.88: empty", "0.92: empty", "1.08: empty", "1.18: empty"]}, "nearest_atoms": ["Cu 0.02 -1.21 -0.24", "O -0.02 1.21 1.06", "Mo 1.40 1.88 -0.01", "Mo -1.53 1.88 -0.04", "S -1.55 -1.78 1.43", "S 1.68 -1.92 -1.66", "S -1.67 -1.87 -1.66", "S 1.55 -1.83 1.44", "S -0.04 0.98 -1.65", "S 1.52 3.67 1.54", "Mo 1.60 -3.70 -0.07", "S -1.59 3.67 1.54", "Mo -1.62 -3.67 -0.07", "S 3.01 0.88 1.52", "S -3.10 0.90 1.51", "Mo 3.15 -0.97 -0.03", "Mo -3.19 -0.91 -0.05", "Mo -0.03 4.59 -0.02", "S -0.02 -4.59 -1.60"], "next_states_found": [{"higher_by_eV": {"HSE06": 0.06}, "net_spin_μB": 1, "structure": "One Cu lies 0.16 Å along the normal and 0.32 Å sideways from a site of Mo, with 5 S at 2.30, 2.32, 2.34 (×2) and 2.68 Å and 5 Mo at 2.93, 2.95, 3.13, 3.26 and 3.40 Å. One O lies 0.47 Å inwards and 0.30 Å sideways from a site of S, with 2 Mo at 1.91 and 1.98 Å. The two sites are 2.39 Å apart. The Cu and the O are 2.75 Å apart. Its moments are opposed (a broken-symmetry state), so this isn't a true gap between multiplets."}, {"higher_by_eV": {"HSE06": 0.41}, "net_spin_μB": 5, "structure": "One Cu lies 0.07 Å along the normal and 0.16 Å sideways from a site of Mo, with 1 O at 2.06 Å, 5 S at 2.38, 2.42 (×2) and 2.44 (×2) Å and 6 Mo at 3.01 (×2), 3.19 (×2) and 3.35 (×2) Å. One O lies 0.55 Å inwards and 0.12 Å sideways from a site of S, with 2 Mo at 2.01 Å and 1 Cu at 2.06 Å. The two sites are 2.39 Å apart. The Cu and the O are 2.07 Å apart."}]}, {"charge": -1, "method": "HSE06", "net_spin_μB": 4, "structure": "One Cu lies 0.18 Å along the normal and 0.31 Å sideways from a site of Mo, with 5 S at 2.30 (×2), 2.35 (×2) and 2.59 Å and 6 Mo at 2.95 (×2), 3.21 (×2) and 3.43 (×2) Å. One O lies 0.46 Å inwards and 0.27 Å sideways from a site of S, with 2 Mo at 1.95 Å. The two sites are 2.39 Å apart. The Cu and the O are 2.72 Å apart.", "largest_moments_μB": ["Cu 0.54", "Mo 0.43", "Mo 0.43", "Mo 0.35", "Mo 0.35", "Mo 0.30", "Mo 0.30"], "Bader_charges_e": ["Cu +0.68", "O -1.04"], "one_electron_levels_in_the_gap_eV": {"HSE06": ["0.24: up, filled, 74% on S, 15% on Cu, 11% on Mo", "0.46: up, filled, 55% on Mo, 40% on S", "0.50: up, filled, 52% on Mo, 41% on S, 6% on Cu", "0.77: up, filled, 62% on Mo, 29% on S, 5% on Cu, 5% on O", "2.11: up, empty, 78% on Mo, 21% on S", "0.01: down, filled, 57% on Mo, 38% on S", "0.11: down, filled, 47% on S, 37% on Mo, 11% on O, 5% on Cu", "1.62: down, empty, 51% on Mo, 40% on S, 9% on Cu", "1.70: down, empty, 61% on Mo, 33% on S", "2.00: down, empty, 68% on Mo, 26% on S", "2.17: down, empty, 59% on S, 32% on Cu, 9% on Mo"], "r²SCAN+rVV10 with spin–orbit coupling": ["0.02 (×2): filled", "0.12: filled", "0.37: filled", "0.50: filled", "0.57: filled", "0.75: filled", "1.16: empty", "1.21: empty", "1.38: empty", "1.43: empty"]}, "charge_correction_eV": 0.79, "nearest_atoms": ["Cu 0.00 -1.20 -0.24", "O 0.00 1.20 1.05", "Mo -1.48 1.88 -0.03", "Mo 1.48 1.89 -0.03", "S 1.55 -1.77 1.43", "S -1.55 -1.77 1.43", "S 1.68 -1.86 -1.66", "S -1.68 -1.86 -1.66", "S 0.00 0.96 -1.66", "Mo 1.62 -3.66 -0.07", "Mo -1.62 -3.66 -0.07", "S -1.55 3.68 1.54", "S 1.55 3.68 1.54", "S 3.06 0.92 1.51", "S -3.06 0.92 1.51", "Mo -3.19 -0.91 -0.05", "Mo 3.19 -0.91 -0.05", "Mo 0.00 4.60 -0.02", "S 0.00 -4.55 -1.59"], "next_states_found": [{"higher_by_eV": {"HSE06": 0.03}, "net_spin_μB": 2, "structure": "One Cu lies 0.13 Å along the normal and 0.37 Å sideways from a site of Mo, with 5 S at 2.30 (×2), 2.33 (×2) and 2.73 Å and 4 Mo at 2.89, 2.91, 3.20 and 3.24 Å. One O lies 0.49 Å inwards and 0.26 Å sideways from a site of S, with 2 Mo at 1.94 and 1.96 Å. The two sites are 2.38 Å apart. The Cu and the O are 2.73 Å apart. Its moments are opposed (a broken-symmetry state), so this isn't a true gap between multiplets."}, {"higher_by_eV": {"HSE06": 0.05}, "net_spin_μB": 2, "structure": "One Cu lies 0.43 Å sideways from a site of Mo, with 4 S at 2.29 Å and 4 Mo at 2.85 (×2) and 3.19 (×2) Å. From it, that site's other neighbours are 1 S at 3.09 Å. One O lies 0.58 Å inwards and 0.27 Å sideways from a site of S, with 2 Mo at 1.94 Å. The two sites are 2.39 Å apart. The Cu and the O are 2.69 Å apart."}]}, {"charge": -2, "method": "HSE06", "net_spin_μB": 1, "structure": "One Cu lies 0.46 Å sideways from a site of Mo, with 4 S at 2.29 Å and 4 Mo at 2.83 (×2), 3.20 and 3.23 Å. From it, that site's other neighbours are 1 S at 3.08 Å. One O lies 0.58 Å inwards and 0.23 Å sideways from a site of S, with 2 Mo at 1.94 Å. The two sites are 2.39 Å apart. The Cu and the O are 2.69 Å apart.", "largest_moments_μB": ["Cu 0.43", "Mo -0.39", "Mo 0.37", "Mo -0.31", "Mo 0.22", "Mo 0.20", "S 0.18"], "Bader_charges_e": ["Cu +0.69", "O -1.04"], "one_electron_levels_in_the_gap_eV": {"HSE06": ["0.02: up, filled, 58% on Mo, 39% on S", "0.11: up, filled, 50% on S, 38% on Mo, 11% on O", "0.63: up, filled, 77% on S, 16% on Cu, 7% on Mo", "0.81: up, filled, 54% on Mo, 40% on S", "0.90: up, filled, 58% on Mo, 34% on S, 7% on Cu", "1.93: up, empty, 66% on Mo, 29% on S", "0.03: down, filled, 59% on Mo, 37% on S", "0.13: down, filled, 56% on S, 31% on Mo, 11% on O", "0.85: down, filled, 55% on Mo, 39% on S", "1.02: down, filled, 56% on Mo, 35% on S, 8% on Cu", "1.91: down, empty, 64% on Mo, 29% on S"], "r²SCAN+rVV10 with spin–orbit coupling": ["0.06 (×2): filled", "0.19 (×2): filled", "0.79: filled", "0.84 (×2): filled", "0.89: filled", "0.96: filled", "1.42 (×2): empty", "1.68: empty"]}, "charge_correction_eV": 3.1, "nearest_atoms": ["Cu 0.01 -1.26 -0.04", "O -0.01 1.26 0.90", "Mo -1.47 2.01 -0.12", "Mo 1.47 2.00 -0.12", "S 1.61 -1.71 1.52", "S 1.63 -1.75 -1.57", "S -1.61 -1.70 1.51", "S -1.63 -1.74 -1.56", "S -0.01 1.25 -1.83", "Mo 1.62 -3.59 -0.01", "Mo -1.61 -3.58 -0.01", "S -1.55 3.77 1.49", "S 1.54 3.77 1.49", "S -3.03 1.03 1.47", "S 3.03 1.03 1.48", "Mo 3.18 -0.82 -0.03", "Mo -3.19 -0.82 -0.03", "S 0.00 -4.45 -1.54", "S 0.00 -4.44 1.54", "Mo 0.00 4.72 -0.06"], "next_states_found": [{"higher_by_eV": {"HSE06": 0.01}, "net_spin_μB": 3, "structure": "One Cu lies 0.38 Å sideways from a site of Mo, with 4 S at 2.29 Å and 4 Mo at 2.89 (×2) and 3.20 (×2) Å. From it, that site's other neighbours are 1 S at 3.02 Å. One O lies 0.57 Å inwards and 0.24 Å sideways from a site of S, with 2 Mo at 1.94 Å. The two sites are 2.39 Å apart. The Cu and the O are 2.62 Å apart."}, {"higher_by_eV": {"HSE06": 0.22}, "net_spin_μB": 1, "structure": "One Cu lies 0.58 Å along the normal and 0.35 Å sideways from a site of Mo, with 4 S at 2.26, 2.29 (×2) and 2.38 Å and 4 Mo at 2.87, 2.96, 3.21 and 3.33 Å. From it, that site's other neighbours are 1 S at 3.19 Å. One O lies 0.52 Å inwards and 0.30 Å sideways from a site of S, with 2 Mo at 1.94 Å. The two sites are 2.39 Å apart. The Cu and the O are 2.62 Å apart. Its moments are opposed (a broken-symmetry state), so this isn't a true gap between multiplets."}]}], "lowest_neutral_shapes_of_the_search": [{"method": "r²SCAN+rVV10, roughly, in the small cell", "above_the_lowest_eV": 0.0, "net_spin_μB": 3, "structure": "One Cu lies 0.22 Å along the normal and 0.30 Å sideways from a site of Mo, with 5 S at 2.29 (×2), 2.37 (×2) and 2.52 Å and 5 Mo at 2.96 (×2), 3.18, 3.23 and 3.43 Å. One O lies 0.43 Å inwards and 0.31 Å sideways from a site of S, with 2 Mo at 1.94 and 1.97 Å. The two sites are 2.40 Å apart. The Cu and the O are 2.80 Å apart."}, {"method": "r²SCAN+rVV10, roughly, in the small cell", "above_the_lowest_eV": 0.08, "net_spin_μB": 1, "structure": "One Cu lies 0.57 Å along the normal and 0.31 Å sideways from a site of Mo, with 4 S at 2.25 (×3) and 2.39 Å and 4 Mo at 2.94, 2.97, 3.20 and 3.30 Å. From it, that site's other neighbours are 1 S at 3.13 Å. One O lies 0.45 Å inwards and 0.29 Å sideways from a site of S, with 2 Mo at 1.96 Å. The two sites are 2.40 Å apart. The Cu and the O are 2.83 Å apart."}, {"method": "r²SCAN+rVV10, roughly, in the small cell", "above_the_lowest_eV": 0.33, "net_spin_μB": 1, "structure": "One Cu lies 0.56 Å along the normal and 0.28 Å sideways from a site of Mo, with 1 O at 1.99 Å, 3 S at 2.25 (×2) and 2.49 Å and 4 Mo at 2.95, 2.99, 3.23 and 3.27 Å. From it, that site's other neighbours are 2 S at 3.02 and 3.18 Å. One O lies 0.51 Å inwards and 0.25 Å sideways from a site of S, with 2 Mo at 1.97 and 2.01 Å and 1 Cu at 1.99 Å. The two sites are 2.40 Å apart. The Cu and the O are 1.99 Å apart."}, {"method": "r²SCAN+rVV10, roughly, in the small cell", "above_the_lowest_eV": 0.41, "net_spin_μB": 5, "structure": "One Cu lies 0.06 Å along the normal and 0.13 Å sideways from a site of Mo, with 1 O at 2.08 Å, 5 S at 2.41 (×3) and 2.42 (×2) Å and 6 Mo at 3.05 (×2), 3.20, 3.22, 3.33 and 3.35 Å. One O lies 0.56 Å inwards and 0.09 Å sideways from a site of S, with 2 Mo at 2.02 Å and 1 Cu at 2.08 Å. The two sites are 2.41 Å apart. The Cu and the O are 2.09 Å apart."}], "run_times": ["r²SCAN+rVV10 single point in our DFT code (48 atoms): 16 s on 4 vCPUs (AMD EPYC).", "r²SCAN+rVV10 rough relaxations of the search, up to eight in turn, in our DFT code, 25 runs (48 atoms): 75 to 2,177 s each on 4 vCPUs (AMD EPYC 9755).", "relaxations with a learned potential, and not DFT (48 atoms): 3 s on one shared H100.", "r²SCAN+rVV10 single point in our DFT code, 7 runs (108 atoms): 28 to 166 s each on 16 vCPUs (AMD EPYC, AMD EPYC 9755, Intel Xeon 6975P-C).", "r²SCAN+rVV10 relaxation in our DFT code, 19 runs (108 atoms): 103 to 913 s each on 16 vCPUs (AMD EPYC 9755, Intel Xeon 6975P-C, Intel Xeon Platinum 8259CL).", "HSE06 single point in our DFT code (108 atoms): 13 s on one H200.", "HSE06 relaxation in our DFT code, 20 runs (108 atoms): 14 to 76 s each on one H100.", "HSE06 search for a lower electronic state in our DFT code, 8 runs (108 atoms): 37 to 170 s each on one H100.", "r²SCAN+rVV10 search for a lower electronic state in our DFT code, 8 runs (108 atoms): 288 to 1,304 s each on 16 vCPUs (AMD EPYC 9755, Intel Xeon 6975P-C).", "screened hybrid single point in our DFT code (108 atoms): 24 s on one H200.", "screened hybrid single point with a search for a lower electronic state in our DFT code, 5 runs (108 atoms): 88 to 121 s each on one H100.", "rev-vdW-DF2 single point in our DFT code (108 atoms): 30 s on 16 vCPUs (AMD EPYC).", "rev-vdW-DF2 relaxation with a search for a lower electronic state in our DFT code, 5 runs (108 atoms): 334 to 422 s each on 16 vCPUs (AMD EPYC 9755).", "r²SCAN+rVV10 spin–orbit single point in our DFT code (108 atoms): 11 s on one H200.", "r²SCAN+rVV10 spin–orbit single point with a search for a lower electronic state in our DFT code, 5 runs (108 atoms): 33 to 56 s each on one H100.", "r²SCAN+rVV10 single point in our DFT code (243 atoms): 13 s on one H100.", "r²SCAN+rVV10 relaxation in our DFT code, 5 runs (243 atoms): 26 to 31 s each on one H100."]}